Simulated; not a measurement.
{"film": "amorphous InGaZnO₄ of low density (5.24 g/cm³)", "defect": "one added H", "method": "Plane-wave PAW DFT in VASP 6.6.1, with the potentials In_d, Ga_d_GW, Zn, O and H, at 450 eV, in a periodic amorphous cell of about 72 metal atoms, made self-consistent at the one k-point (¼, ¼, ¼). Each run begins with a rough one in PBEsol, which in a charged cell gives a BRMIX warning, as it starts from neutral atoms. Every run is a single point at a structure that r²SCAN relaxed in our DFT code, in a cell that a learned potential had quenched. A defect's structure is a minimum from a search about one site. It needn't be the lowest there, nor its charge the stable one. The cell has one defect for about 100 O, and a uniform background cancels any charge. Its O are matched to the perfect film's by the least movement, which also names any vacant site, and a distance from the defect is from the nearest of that site and its H. r²SCAN and LAK are meta-GGAs, and HSE06 is a screened hybrid. A quadrupole coupling, as NMR sees it, is C_Q = eQV_zz/h, where V_zz is the largest principal value in size of the electric field gradient at the nucleus, with the atoms at rest and no spin. η is that tensor's asymmetry, from 0 to 1, and near 1 the sign of C_Q means little. Q is 2.85783 for ²H, −25.58 for ¹⁷O, 772 for ¹¹⁵In, 107 for ⁷¹Ga and 122 for ⁶⁷Zn, in mb (Pyykkö, Mol. Phys. 116, 1328, 2018), the last good to 8%. The cores are frozen, so their polarisation is left out. The atoms described are any H, any hydroxyl's O, the nearest metal to any H on metal and, where electrons are trapped, the nearby metal or pair of metals whose spheres gain most s electrons in r²SCAN. Beside an H, those must also match the metals that hold the electrons in our DFT code. If that leaves no O or no metal, the most changed one is added, which is that within 4 Å whose 1s level the defect moves most, up or down. In, Ga and Zn count as bonded to O within 2.65, 2.35 and 2.5 Å, and to H within 2.45, 2.2 and 2.25, and H to O within 1.3.", "film's_making": "The film is modelled by 8 cubic, periodic and stoichiometric cells of 168 atoms, with no surface and no hydrogen of their own. A learned potential cooled each from a melt, at 10 K/ps from 1,900 to 700 K, in a swollen box that it then released, which left it less dense, with wider voids. r²SCAN relaxed the cells to zero pressure, though a cube keeps a shear stress of about 1 GPa, and aged them: it put a vacancy (neutral, and +2) or a proton at each O, or a hydride beside each metal atom, relaxed, undid that and relaxed again, and kept any form that was over 0.04 eV lower with no O–O or metal–metal bond. A wider search can still find lower ones. A sputtered or ALD film isn't made so, and its structure may differ.", "known_errors": "Against PySCF's r²SCAN with all electrons in 11 small molecules, the gradients at In, Ga and Zn were on average 10 to 12% too small with the usual potentials, and 2 to 4% with semicore ones, which free the next s and p shells. With either they were about 4% too small at O, and 3% too large at H. In four cells of amorphous InGaZnO₄, semicore potentials raised In's by 10%, Ga's by 9% and Zn's by 4%. No value here is corrected for that. In five defects' cells with the usual potentials, a cutoff of 600 eV or four k-points moved an element's in r²SCAN by under 1% on average. No larger cell was tried, and no second code has repeated a film.", "lab_check": "Against seven measured couplings of Zn, Ga and O in crystalline oxides and hydroxides, r²SCAN's median miss was 20%, which misses our bar of 15%, LAK's 20% and HSE06's 18%. r²SCAN's were 20 to 26% too small at three Ga, 43% at the one Zn, and up to 17% too large at three O. With semicore potentials, which we tried afterwards, its median miss was 18%. We found none at In or H, or in a film.", "series": "Quadrupole couplings: added H atoms in amorphous InGaZnO₄ of low density (5.24 g/cm³)", "cell": {"name": "cell 2, site 117", "atoms_with_no_defect": "In24 Ga24 Zn24 O96", "side_Å": 13.11, "film's_density_g/cm³": 5.24}, "charge": "+1", "hydrogen_is": "a hydroxyl", "atoms_within_4_Å_of_the_defect_or_described_below,_by_their_numbers_in_this_cell,_xyz_in_Å": "H 168: 0.00 0.00 0.00; O 129: 0.48 -0.78 -0.30; O 102: -1.27 1.64 0.61; O 109: 1.68 1.59 -0.21; Ga 34: 0.45 2.12 1.09; Ga 39: -1.00 -1.72 -1.45; Ga 27: 2.46 -0.13 -0.55; Ga 28: -2.47 0.26 0.88; O 105: -2.44 -1.07 -0.35; Zn 54: 0.59 -2.61 0.84; O 106: 0.58 1.12 2.61; O 137: -0.40 -0.80 -2.97; O 124: -0.36 -3.27 -0.67; O 117: 1.69 -1.93 2.29; O 132: -2.21 -0.25 2.65; Ga 37: 1.09 0.14 -3.30; O 74: 2.95 -1.90 -0.20; O 149: 2.70 -0.09 -2.37; Ga 33: 1.72 2.85 -1.67; Ga 40: -0.98 0.74 3.61; In 7: 1.83 -0.26 3.49", "nuclei": [{"nucleus": "²H of atom 168", "is": "a hydroxyl's H", "neighbours_(and_how_many_O_each_metal_has)": "nearest O at 0.968 and 2.16 Å; its O has Ga at 2.09 Å (5 O), Ga at 2.10 Å (5 O), Zn at 2.15 Å (4 O)", "C_Q_MHz": {"r²SCAN": 0.286, "LAK": 0.287, "HSE06": 0.288}, "η": {"r²SCAN": 0.07, "LAK": 0.08, "HSE06": 0.07}}, {"nucleus": "¹⁷O of atom 129", "is": "a hydroxyl's O", "neighbours_(and_how_many_O_each_metal_has)": "Ga at 2.09 Å (5 O), Ga at 2.10 Å (5 O), Zn at 2.15 Å (4 O); H at 0.968 Å", "from_the_defect_Å": 0.97, "in_the_perfect_film": "Ga at 1.87 Å (4 O), Ga at 1.94 Å (5 O), Zn at 1.99 Å (4 O)", "moved_from_there_Å": 0.13, "in_the_perfect_film_in_r²SCAN": {"C_Q_MHz": 4.02, "η": 0.98}, "C_Q_MHz": {"r²SCAN": -5.98, "LAK": -6.25, "HSE06": -6.01}, "η": {"r²SCAN": 0.66, "LAK": 0.57, "HSE06": 0.67}}, {"nucleus": "⁷¹Ga of atom 27", "is": "the most changed metal within 4 Å", "neighbours": "O at 1.84, 1.87, 1.92, 2.07 and 2.09 Å; nearest metal Ga at 3.08 Å", "from_the_defect_Å": 2.52, "in_the_perfect_film": "O at 1.86, 1.87, 1.87 and 1.92 Å; nearest metal Ga at 2.99 Å", "moved_from_there_Å": 0.33, "in_the_perfect_film_in_r²SCAN": {"C_Q_MHz": 25.4, "η": 0.17}, "C_Q_MHz": {"r²SCAN": -19.1, "LAK": -19.4, "HSE06": -19.9}, "η": {"r²SCAN": 0.84, "LAK": 0.86, "HSE06": 0.84}}], "other_atoms_within_4_Å": {"columns": "the atom (and its neighbours), its distance from the defect in Å, C_Q in MHz in the perfect film in r²SCAN, the same here in r²SCAN, LAK and HSE06, and η here in r²SCAN", "rows": ["O 102 (Ga2Zn) 2.16 4.34 4.77 4.50 4.89 0.68", "O 109 (Ga3) 2.33 5.90 6.15 5.82 6.32 0.26", "Ga 34 (4 O) 2.42 -6.2 -10.0 -9.9 -10.4 0.77", "Ga 39 (5 O) 2.46 13.7 -12.9 -13.0 -13.2 0.55", "Ga 28 (4 O) 2.64 20.5 -16.5 -16.5 -17.1 0.73", "O 105 (Ga2Zn) 2.69 5.00 5.42 5.03 5.61 0.70", "Zn 54 (4 O) 2.80 53.7 49.1 50.1 49.3 0.51", "O 106 (InGa2) 2.90 4.87 4.83 4.39 5.11 0.51", "O 137 (InGa2) 3.10 4.28 4.36 -3.95 4.64 0.97", "O 124 (InGaZn) 3.36 -4.50 4.14 -3.70 4.36 0.94", "O 117 (In2Zn2) 3.44 -2.63 -2.96 -2.75 -3.09 0.31", "O 132 (Ga2Zn) 3.46 5.71 5.65 5.22 5.86 0.40", "Ga 37 (4 O) 3.48 -19.8 -19.5 -19.4 -20.3 0.94", "O 74 (Ga2Zn) 3.52 4.56 3.93 3.71 4.04 0.72", "O 149 (InGa2) 3.59 4.02 4.14 3.90 4.32 0.29", "Ga 33 (5 O) 3.73 -19.5 -21.0 -21.1 -21.8 0.48", "Ga 40 (4 O) 3.81 18.2 18.6 18.7 19.3 0.83", "In 7 (5 O) 3.95 -189 -199 -196 -212 0.28"]}, "run_times": ["r²SCAN ground state, with core levels and field gradients, in VASP, 2 runs (168 to 169 atoms): 844 to 1,088 s each on 16 vCPUs (AMD EPYC, Intel Xeon).", "LAK ground state, with core levels and field gradients, in VASP (169 atoms): 924 s on 16 vCPUs (AMD EPYC).", "HSE06 ground state, with core levels and field gradients, in VASP (169 atoms): 4,106 s on 16 vCPUs (AMD EPYC)."]}